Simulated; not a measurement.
{"formula": "CrRh3As4", "space_group": "Pm", "property": "orbital make-up of the electronic states", "method": {"name": "r²SCAN, with Löwdin's projections of the states", "program": "our DFT code", "known_error": "In our tests on 61 crystals, our DFT code and VASP agreed within 0.05 eV on a centre and 1 point on a share nine times in ten, but another choice of orbitals often changes a share by 10 to 60% of itself, and typically moves a centre by 0.1 eV, or by 0.3 for an early metal's d and 0.7 for a metal's p."}, "notes": ["Our DFT code projects the states on free atoms' orbitals, made orthogonal by Löwdin's method, and our own script averages over energy, so counts and shares are approximate.", "A shell's centre is the mean energy of the middle 80% of its filled states, over all its element's atoms, and its marks are the means around their 10% and 90% points. Its count includes its share of the bonds, so a formally empty shell has one too.", "Energies are from the Fermi level, and states are counted down to −12 eV, or −17 for Cr 3d, As 4s and As 4p. A shell may have gaps between its marks, so its centre is a mean and needn't be a level. Weight in a distant band can pull a mark far out, and the centre too.", "Densities of states are of both spins, and are converged to about 5%, except beside narrow peaks and in dips. Those at the Fermi level are averaged over about 0.1 eV, so beside a steep edge they take in its tail.", "The rest of the states lies in shells that aren't named, such as most elements' outer s, or in no orbital, as between the atoms. Most metals' empty p shells aren't projected on, so their neighbours' counts and shares take in part of that weight.", "The remaining notes are on the crystal's structure and ground state.", "r²SCAN puts the magnetic metals Cr, Fe and Co too low in energy beside many of their compounds, so one that has been made can seem unstable, most of all where that element is among its competing phases.", "r²SCAN can give a metal moments that are too large, or that the real one lacks, and can choose the wrong order."], "structure": {"cell": {"a": 5.601, "b": 3.649, "c": 6.12, "beta": 90.61}, "sites": [["Cr", "1a", 0, 0, 0], ["Rh", "1a", 0.4943, 0, 0.0902], ["Rh", "1b", 0.493, 0.5, 0.4961], ["Rh", "1b", 0.9949, 0.5, 0.6008], ["As", "1a", 0.1903, 0, 0.3783], ["As", "1a", 0.7011, 0, 0.7073], ["As", "1b", 0.3054, 0.5, 0.8771], ["As", "1b", 0.7986, 0.5, 0.21]], "relaxed_in": "r²SCAN", "starting_structure": "a calculated one from the Open Quantum Materials Database"}, "values": {"filled_shells": {"Cr 3d": {"electrons_per_atom": 5.1, "centre_eV": -2.33, "lower_mark_eV": -5.5, "upper_mark_eV": -0.7}, "Rh 4d": {"electrons_per_atom": 8.2, "centre_eV": -3.28, "lower_mark_eV": -5.7, "upper_mark_eV": -1.3}, "As 4s": {"electrons_per_atom": 1.6, "centre_eV": -12.12, "lower_mark_eV": -13.5, "upper_mark_eV": -7.4}, "As 4p": {"electrons_per_atom": 3.4, "centre_eV": -4.59, "lower_mark_eV": -6.8, "upper_mark_eV": -1.6}}, "states_at_the_fermi_level_per_eV_per_atom": 0.4, "mean_states_per_eV_per_atom_in_ranges_from_the_fermi_level": {"−1.5 to 0 eV": 0.55, "−0.3 to 0 eV": 0.41, "0 to 0.3 eV": 0.48, "0 to 1.5 eV": 0.54}, "shares_at_the_fermi_level_percent": {"Rh 4d": 41, "As 4p": 27, "Cr 3d": 21, "As 4s": 7, "the rest": 4}, "states_at_the_fermi_level_per_eV_per_atom_of_its_element": {"Cr 3d": 0.68, "Rh 4d": 0.44, "As 4s": 0.054, "As 4p": 0.22}}, "ground_state": {"method": "r²SCAN", "program": "our DFT code", "energy_above_hull_meV_per_atom": 49, "magnetic_order": "antiferromagnetic"}, "notes_on_the_results": {"notes": ["Within 1.5 eV of the Fermi level the density of states, per eV and atom and averaged over about 0.1 eV, is highest (0.99) at −1.45 eV. Within 1.5 eV of the Fermi level it is lowest (0.28) at −0.50 eV."]}, "run_times": {"this_property": ["Our DFT code, r²SCAN single point with density of states (16 atoms, 240 k-points, 1,188-point k-mesh for the density of states, spin-polarised): 3.7 min on 16 vCPUs (AMD EPYC)."]}}